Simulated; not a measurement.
{"formula": "Sc3Zr3MnBi2", "space_group": "P-62m", "property": "electric field gradients and quadrupole couplings", "method": {"name": "r²SCAN", "program": "dft", "known_error": "In our tests on 74 crystals, none a known magnet or with a U, 83 quadrupole couplings lay typically 10% from the measured ones, but small ones can be far off, and in four salts with nearly degenerate d orbitals Fe's Mössbauer splittings were mostly 1.6 to 3 times too large."}, "notes": ["The gradients are for atoms at rest. Vzz is the tensor's principal value of largest size. A coupling is the size of eQVzz/h, for the isotope's tabulated quadrupole moment Q (Stone, IAEA, INDC(NDS)-0833, 2021, and for Bi arXiv:2503.19488). The gradients are calculated with harder PAW data than usual, which can change the gradients at elements other than Bi by about a tenth.", "Spin–orbit coupling is left out, which can move the gradients at and beside Bi. In our tests it moved some heavy elements' by next to nothing, and Bi's in Bi₂Se₃ by over half.", "The remaining notes are on the crystal's structure and ground state.", "r²SCAN can give a metal moments that are too large, or that the real one lacks, and can choose the wrong order."], "caution": "Some of these results are doubtful; see the notes after them.", "structure": {"cell": {"a": 7.793, "c": 4.013}, "sites": [["Sc", "3f", 0.3913, 0, 0], ["Zr", "3g", 0.77, 0, 0.5], ["Mn", "1a", 0, 0, 0], ["Bi", "2d", "1/3", "2/3", 0.5]], "relaxed_in": "r²SCAN", "starting_structure": "a calculated one from the Open Quantum Materials Database"}, "values": {"sites": {"Sc": {"Vzz_1e21_V_per_m2": -3.24, "asymmetry": 0.43, "isotope": "45Sc", "quadrupole_coupling_size_MHz": 17.2, "highest_NQR_line_MHz": 3.62}, "Zr": {"Vzz_1e21_V_per_m2": 2.23, "asymmetry": 0.94, "isotope": "91Zr", "quadrupole_coupling_size_MHz": 9.51, "highest_NQR_line_MHz": 2.54}, "Mn": {"Vzz_1e21_V_per_m2": -1.54, "asymmetry": 0.05, "isotope": "55Mn", "quadrupole_coupling_size_MHz": 12.3, "highest_NQR_line_MHz": 3.68}, "Bi": {"Vzz_1e21_V_per_m2": 6.32, "asymmetry": 0.36, "Vzz_axis": "along c", "isotope": "209Bi", "quadrupole_coupling_size_MHz": 64.5, "highest_NQR_line_MHz": 10.6}}}, "ground_state": {"method": "r²SCAN", "program": "dft", "energy_above_hull_meV_per_atom": 43, "magnetic_order": "antiferromagnetic", "kind_of_order_is_decided_in_this_method": false}, "notes_on_the_results": {"notes": ["By Löwdin's projections, Bi's p orbital along the axis of Vzz holds 1.33 electrons, and the two across it 1.34 each on average. These counts move charge from anions to cations, so they compare only between sites with like neighbours, and to about 0.03 electron. In our tests an imbalance of under 0.2 electron followed the gradient poorly.", "At Sc, Zr and Mn, a coarser mesh of k-points may change the gradient by up to a quarter, or by 0.04 × 10²¹ V/m² where it is small.", "The gradients are those of the magnetic state, whose order, uneven filling of the orbitals or slight distortion can give a site a gradient or an asymmetry that the structure's symmetry forbids. Where it makes a site's atoms differ, the largest is given. Vzz runs from −3.24 to −3.08 at Sc. An NQR line leaves out the hyperfine field of that order, which would split it.", "Where the asymmetry is near 1, Vzz's sign and axis say little.", "The remaining notes are on the crystal's structure and ground state.", "The magnetic order is undecided, since the lowest states are too close to rank with confidence.", "In its magnetic order, a distortion strains the crystal by up to 0.3% and shifts atoms by up to 0.02 Å, which is averaged out in the structure that is given."]}, "run_times": {"this_property": ["r²SCAN single point with electric field gradients, 2 runs (18 atoms, spin-polarised, 800 eV cutoff): 5.2 min (210 k-points) and 19 min (448 k-points) on 16 vCPUs (AMD EPYC).", "r²SCAN single point (18 atoms, 288 k-points, spin-polarised): 4.5 min on 16 vCPUs (AMD EPYC).", "Together these used 7.5 vCPU-hours."]}}